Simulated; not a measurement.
{"formula": "Gd2ZnGa3", "space_group": "Cm", "property": "plasma frequency and Fermi velocity", "method": {"name": "r²SCAN", "program": "The DFT code and BoltzTraP2 26.3.1", "known_error": "In our tests on 28 metals, its plasma frequencies missed the measured ones by 13% in the median and were mostly too high, most of all in the magnets Fe and FeSn, at 1.7 and 2.6 times the measured."}, "notes": ["BoltzTraP2 interpolated the bands from 3798 irreducible k-points. The sums over the Fermi surface are at 300 K, without spin–orbit coupling. The plasma frequency is Drude's, unscreened. All electrons are taken to have one mean free path λ, which isn't calculated. Correlations that make electrons heavier are left out.", "These are the figures of the magnetic order that is given, and can change much with that order.", "The remaining notes are on the crystal's structure and ground state.", "r²SCAN can choose the wrong magnetic order in a metal."], "values": {"plasma_frequency_eV": 2.98, "rms_fermi_velocity_1e5_m_per_s": 5.55, "resistivity_times_mean_free_path_1e-16_ohm_m2": 31.5, "lowest_plasma_frequency_eV": 2.7, "highest_plasma_frequency_eV": 3.43, "resistivity_times_mean_free_path_along_best_axis_1e-16_ohm_m2": 24.3, "resistivity_times_mean_free_path_along_worst_axis_1e-16_ohm_m2": 37.2, "spin_polarisation_of_current_percent": 36}, "structure": {"cell": {"a": 10.523, "b": 4.371, "c": 7.265, "beta": 133.5}, "sites": [["Gd", "2a", 0, 0, 0], ["Gd", "2a", 0.0827, 0, 0.5836], ["Zn", "2a", 0.3746, 0, 0.1801], ["Ga", "2a", 0.3792, 0, 0.5795], ["Ga", "2a", 0.6998, 0, 0.4039], ["Ga", "2a", 0.7066, 0, 1.0049]], "relaxed_in": "r²SCAN", "starting_structure": "a calculated one, made by putting other elements into a structure from the Materials Project or the Crystallography Open Database and relaxing it with the learned potential PET-OMat"}, "ground_state": {"method": "r²SCAN", "program": "dft", "energy_above_hull_meV_per_atom": 16, "magnetic_order": "ferromagnetic"}, "notes_on_the_results": {"notes": ["The plasma frequency is 3.43 eV at 7° from c, 2.75 at 7° from the normal to the bc plane and 2.70 along b, with a root mean square of 2.98.", "The resistivity times λ is 24.3 × 10⁻¹⁶ Ω m² at 7° from c, 36.7 along b and 37.2 at 7° from the normal to the bc plane, with a harmonic mean of 31.5.", "The mean plasma frequency is 2.46 eV for the majority spin and 1.68 eV for the minority spin, which add in squares. In these sums the two spins have 0.15 and 0.08 states per eV and atom, with root-mean-square velocities of 5.64 and 5.38 × 10⁵ m/s. With one relaxation time, the current's spin polarisation is 36%, in favour of the majority spin."]}, "run_times": {"this_property": ["r²SCAN single point with band energies, 13 runs (6 atoms, 768 k-points, spin-polarised): from 24 s (bands at 607 k-points) to 66 s (bands at 633 k-points) on 16 vCPUs, summing to 11 min.", "BoltzTraP2, band interpolation and Boltzmann transport, 3 runs (6 atoms, 9 bands): from 6 s (163 irreducible k-points) to 11 s (1,214 irreducible k-points) on 4 vCPUs (AMD EPYC), summing to 23 s.", "BoltzTraP2, band interpolation and Boltzmann transport (6 atoms, 9 bands, 3,798 irreducible k-points): 34 s on 32 vCPUs (AMD EPYC).", "Together these used 3.3 vCPU-hours."]}}